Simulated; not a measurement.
{"formula": "YGaO3", "space_group": "Pnma", "property": "point defect", "of": {"defect": "Y on Ga's site"}, "method": {"name": "r²SCAN supercell at one k-point, searched from several starting structures in PBEsol, corrected for its size, and set against HSE06's band edges", "program": "VASP 6.6.1, with our DFT code for the band edges and the permittivity, and pydefect 0.10.1 for the correction", "known_error": "This sort of defect wasn't checked systematically, but donors' levels deeper than 0.1 eV were 0.4 eV from measured ones on average, and anion vacancies' 0.6 eV, and localised holes were up to 0.8 eV too deep; formation energies were 0.5 eV off for Schottky and Frenkel pairs, nearly all in halides, and a like calculation of neutral oxygen vacancies was 0.8 eV off."}, "notes": ["Charges from +2 to −2 were calculated, in a supercell of 80 atoms whose images lie 10.5 Å apart. There, at one mean-value k-point, away from Γ, VASP relaxed 15 defect structures with PBEsol, and then, with r²SCAN, the best at each charge that the defect held. A relaxation stops, often at its first step in the second functional, once it is predicted to gain under 4 meV more in the first or 8 meV in the second, and that gain is counted. One that runs out of steps may have up to 50 meV left. The size correction (after Kumagai and Oba) uses a static permittivity of 17.5 to 19.9 by axis.", "O₂ is taken as no richer than at 1000 K and 1 bar, and all else is at 0 K.", "The remaining notes are on the crystal's structure and ground state.", "The gap in r²SCAN is typically 20 to 30% too narrow, by our tests."], "caution": "Some of these results are doubtful; see the notes after them.", "structure": {"cell": {"a": 5.536, "b": 7.545, "c": 5.256}, "sites": [["Y", "4c", 0.0671, 0.25, 0.4821], ["Ga", "4a", 0, 0, 0], ["O", "4c", 0.4651, 0.25, 0.6057], ["O", "8d", 0.197, 0.5543, 0.6952]], "relaxed_in": "r²SCAN", "starting_structure": "a calculated one from the Materials Cloud three-dimensional crystals database, as copied in the data set Massive Atomic Diversity"}, "values": {"host_band_gap_eV": 5.82, "stable_charges": [1, 0], "transition_levels": [{"charges": "+1/0", "above_valence_band_eV": 0.81, "below_conduction_band_eV": 5.0, "kind": "hole localised at the defect"}], "formation_energy_with_fermi_level_at_valence_band_top_eV": {"+2": 1.51, "+1": 0.73, "0": 1.54}, "formation_energy_with_fermi_level_in_mid_gap_eV": 1.54, "growth_for_these_energies": {"favours_the_defect": "most", "chemical_potentials_from_elements_at_0_K_eV": {"Y": -4.21, "Ga": 0.0}, "in_equilibrium_with": ["the phases into which the crystal would decompose, in its place", "solid Y₂O₃ from the Materials Project"]}, "unpaired_electrons": {"+1": 1, "0": 0}, "capture_of_a_carrier": {"charge_before": 1, "captures": "electron", "zero_phonon_line_eV": 5.0, "relaxation_energy_eV": 1.38, "mean_phonon_energy_meV": 50, "huang_rhys_factor": 27.6, "classical_barrier_to_nonradiative_capture_eV": 2.37, "emission_peak_if_radiative_eV": 3.62, "emission_width_at_300_K_eV": 0.72}}, "ground_state": {"method": "r²SCAN", "program": "our DFT code", "energy_above_hull_meV_per_atom": 31, "magnetic_order": "none"}, "notes_on_the_results": {"notes": ["Aligned by the mean electrostatic potential, HSE06's valence-band top lies 0.78 eV below r²SCAN's, and its conduction-band bottom 0.24 eV above r²SCAN's, whose gap is 4.80 eV with the supercell's settings. Unless it is said below, a deep level stays put while those edges move, so its depth changes by that edge's shift.", "At the level (+1/0) the hole is localised on a pair of O that were 2.85 Å apart. Its energy is taken from the orbital that it empties, in the distorted cell with that orbital filled, since r²SCAN would spread it out, and moves with the valence-band top from r²SCAN to HSE06.", "At a charge of 0, it has 6 O at 2.16 Å, where Ga had 6 O at 1.98 to 2.01 Å. At a charge of +1 the defect has the localised hole. It is shared by two O, which close from 2.85 to 2.39 Å and hold 48% and 29% of its orbital.", "At a charge of +2 it or the atoms near it can rearrange, but the best such structure that was found misses being stable by 0.77 eV where it comes nearest: it has 6 O at 2.08 to 2.23 Å, where Ga had 6 O at 1.98 to 2.01 Å, and one O atom has moved 1.1 Å off its site.", "These energies put the crystal 31 meV per atom above its competing phases of other formulas, so it is taken as level with them, which narrows the chemical potentials' range or fixes them.", "At a charge of +1 the defect can capture an electron from the conduction-band bottom, which frees 5.00 eV. The atoms then move, by 3.3 amu^½ Å in mass-weighted distance, and give 1.38 eV to phonons, so the emission peaks at 3.62 eV. Of that relaxation, 0.37 eV is the correction for the cell's size, mostly for the ions' polarisation beyond it. The motion and its forces are only those within the cell. By the forces that set off that motion, the phonons' mean energy is 50 meV, and so the Huang–Rhys factor is 28. That makes the band 0.62 eV wide at half its height in the cold, and 0.72 eV at 300 K. The two states' parabolas cross 2.4 eV up, which is the classical barrier to capture without light. Any error in HSE06's gap passes into these energies. Stiff modes rule the phonons' mean energy, so the Huang–Rhys factor is a lower bound. In our tests in GaN, this method's emission peaks were 0.15 to 0.9 eV too low.", "By this method a hole also traps itself in the perfect crystal, by 0.55 eV, so no more than the rest of its depth binds it to the defect.", "An electron that might trap itself beside it wasn't sought. Only the nearest neighbours are listed, so longer bonds may be left out. Where Y has a partly filled d shell, its levels are less sure, since r²SCAN misplaces such a shell. HSE06 often makes so wide a gap too narrow, by a few tenths of an eV or, in the widest, by over 2 eV, so levels may lie further from one edge or both than is given, and one just inside the true gap may be missed. The edges' error also passes into the formation energies of charged states, and of those with a shallow or localised carrier."]}, "run_times": {"this_property": ["Our DFT code, r²SCAN single point (20 atoms, 54 k-points): 10 s on 4 vCPUs (AMD EPYC).", "Our DFT code, HSE06 single point with band energies (20 atoms, 24 k-points, bands at 2 k-points): 43 s on 16 vCPUs (AMD EPYC).", "Our DFT code, r²SCAN single point with band energies (20 atoms, 96 k-points, bands at 4 k-points): 16 s on 4 vCPUs (AMD EPYC).", "Our DFT code, r²SCAN DFPT Γ-point phonons, permittivity and Born charges with their ground state (20 atoms, 54 k-points, further k-points of its own for the field's response): 30 s on 16 vCPUs (AMD EPYC).", "pydefect, finite-size charge corrections, 19 runs: 2 to 3 s each on 4 vCPUs (AMD EPYC), summing to 51 s.", "Its runs, timed or not, include those on the perfect crystal, and any on an element, but not those behind its hull of competing phases."]}}